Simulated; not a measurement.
{"formula": "Cs3(B12H12)Br", "space_group": "R-3m", "property": "spin–orbit splittings at the band edges", "method": {"name": "r²SCAN with spin–orbit coupling", "program": "dft", "known_error": "In our tests on 11 semiconductors with no atom heavier than tellurium, r²SCAN's split-off energies were typically 5% under the measured ones (in Carrier and Wei, arXiv:cond-mat/0403409), while its gaps are usually too narrow, and its spin splittings have had only one test against measurement (Sakano et al., arXiv:1205.3005)."}, "notes": ["The bands, and so the gap, were made self-consistent with spin–orbit coupling, with no atom moved.", "The crystal has an inversion, which with time reversal keeps every level twofold, so no band's spins are split.", "Coordinates of k are in the reciprocal axes of the conventional cell.", "The remaining notes are on the crystal's structure and ground state.", "The gap in r²SCAN is typically 20 to 30% too narrow, by our tests."], "values": {"r²SCAN_gap_without_the_coupling_eV": 5.4, "r²SCAN_gap_with_the_coupling_eV": 5.27, "valence_top_at": "zone-boundary point k = (0.5, 0, 0.5)", "conduction_bottom_at": "Γ", "valence_spin_splitting_meV": 0, "valence_spin_splitting_coefficient_α_eV_Å": 0, "conduction_spin_splitting_meV": 0, "conduction_spin_splitting_coefficient_α_eV_Å": 0}, "structure": {"cell": {"a": 10.498, "c": 11.839}, "sites": [["Cs", "9d", 0.5, 0, 0.5], ["B", "18h", 0.0564, 0.9436, 0.3866], ["B", "18h", 0.0912, 0.9088, 0.5269], ["H", "18h", 0.0966, 0.9034, 0.3067], ["H", "18h", 0.1559, 0.8441, 0.5469], ["Br", "3a", 0, 0, 0]], "relaxed_in": "r²SCAN", "starting_structure": "a calculated one from the Materials Project"}, "ground_state": {"method": "r²SCAN", "program": "dft", "energy_above_hull_meV_per_atom": 0, "magnetic_order": "none"}, "notes_on_the_results": {"notes": ["Without the coupling, the valence edge at the zone-boundary point k = (0.5, 0, 0.5) has three levels within 385 meV. With it, the second pair of levels there lies 172 meV lower than the first, and the third 603 meV lower. The closest fit to one threefold level has a split-off energy of 385 meV. That doesn't count as a value, since levels so far apart may be unrelated, and fit by chance.", "Without the coupling, the conduction edge isn't a threefold level that lies clear of the other bands, so it gets no split-off energy."]}, "run_times": {"this_property": ["r²SCAN+SOC single point with band energies (28 atoms, 32 k-points, with a search for the band edges over many further k-points): 9 s on 16 vCPUs (AMD EPYC)."]}}